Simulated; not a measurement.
{"formula": "TmRh3C", "space_group": "Pm-3m", "property": "optical response and colour of a metal", "method": {"name": "r²SCAN", "program": "our DFT code", "known_error": "In our tests on 21 metals, its reflectance near 633 nm missed the measured one by 4 percentage points in the median, but by 19 to 28 in copper, TiN and AuAl₂, and in an earlier test by 38 in VN."}, "notes": ["The spectrum is that of independent particles, without local fields or spin–orbit coupling. The free electrons' damping isn't calculated, but taken as 0.1 eV. The transitions between bands are smeared by 0.1 eV, and their lifetimes, which would smooth peaks and dips, are left out.", "A reflectance is a flat surface's at normal incidence, and the colour is that of its mirror reflection in daylight. They and ε are means over polarisations. The film is free-standing and has that mean ε, and the sunlight is AM1.5G. The sphere is far smaller than the wavelength, and a value for a range is a mean over photon energy. The dip is the lowest clear local minimum from 390 to 750 nm, and its place is only rough.", "The 4f electrons of Tm are held in the core, so every transition from or to them is missing.", "The lowest plasmon is taken as the first energy at which ε₁ rises through zero with an ε₂ under 2, or under 5 if that zero is sharp. The strongest peak of energy loss can lie far higher. Over 8 eV ε₁ often grazes zero, so the plasmon can be many eV wide, and another zero could have counted. Its energy hasn't been tested against measurement.", "The remaining notes are on the crystal's structure and ground state.", "Tm is calculated as trivalent, with its 4f electrons held in the core, so their moment and levels are left out. Its PAW file is pslibrary's, regenerated with an added f projector that was set by agreement with VASP."], "structure": {"cell": {"a": 4.122}, "sites": [["Tm", "1a", 0, 0, 0], ["Rh", "3c", 0, 0.5, 0.5], ["C", "1b", 0.5, 0.5, 0.5]], "relaxed_in": "r²SCAN", "starting_structure": "a calculated one from the Materials Project"}, "values": {"unscreened_plasma_energy_of_free_electrons_eV": 1.79, "lowest_plasmon_eV": 12.06, "interband_onset_eV": null, "reflectance_percent": {"450 nm": 52, "550 nm": 55, "633 nm": 49, "650 nm": 49}, "permittivity_at_633_nm": {"ε1": 16, "ε2": 21}, "dip_in_reflectance": {"wavelength_nm": 740, "reflectance_percent": 48}, "interband_ε2": {"0.5 eV": 20, "0.75 eV": 22, "1 eV": 26, "1.25 eV": 32, "1.5 eV": 22, "2 eV": 21, "3 eV": 16, "5 eV": 12}, "colour_CIELAB": {"L*": 79, "a*": -6, "b*": 1, "C*": 6}, "sunlight_absorbed_by_an_opaque_piece_percent": 47, "daylight_through_a_10_nm_film_percent": 16, "absorption_of_a_small_sphere_in_water_um2_per_um3": {"400 to 700 nm": 11, "700 to 1350 nm": 3.7}, "mean_interband_ε2_from_800_to_2500_nm": 26}, "ground_state": {"method": "r²SCAN", "program": "our DFT code", "energy_above_hull_meV_per_atom": 30, "magnetic_order_without_4f_moments": "none"}, "notes_on_the_results": {"notes": ["The mean ε₁ first rises through zero at 0.23 eV, but with an ε₂ of 38 that is too damped to count as a plasmon. The lowest zero that is sharp, or has little loss, is the plasmon at 12.06 eV.", "Up to 8 eV, the mean ε₂ of the transitions between bands has local peaks of 34 at 1.2 eV, 32 at 2.4 eV and 14 at 4.8 eV. It is already over 1 at 0.3 eV, the lowest energy that is looked at, so no onset is given. A clear window, in which it stays under 1 just above the plasmon, is looked for only where the plasmon lies under 5 eV.", "Between 0.5 and 5 eV, a small sphere of it in water absorbs with its most prominent peak at 3.60 eV, where its cross-section for each volume is 33 μm² per μm³ and ε is 0.86 + 9.9i. By 5 eV that cross-section has risen further, to 42. The sphere's plasmon needs ε₁ near −3.5 and a small ε₂."]}, "run_times": {"this_property": ["Our DFT code, r²SCAN single point with independent-particle optics (5 atoms, 864 k-points, 43 empty bands): 83 s on 4 vCPUs (AMD EPYC)."]}}